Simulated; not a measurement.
{"formula": "Ca2SeS", "space_group": "R-3m", "property": "Seebeck coefficient against doping and temperature", "of": {"carriers": "holes"}, "method": {"name": "Boltzmann equation at a constant relaxation time, on HSE06's bands with spin–orbit coupling, as our own script fitted them to its levels and r²SCAN's", "program": "The DFT code and BoltzTraP2 26.3.1", "known_error": "In our only tests with gaps over 1 eV in r²SCAN, on three oxides and TiCoSb, whose gaps reach 2.2 eV, it fell short of all 14 measured coefficients, typically by a third."}, "notes": ["BoltzTraP2 interpolated the bands from 226 k-points that symmetry leaves distinct, and misses further points near the edges by about 1 meV.", "Each mass is that of one parabolic band with as many holes and the same conductivity or Seebeck coefficient.", "The values without an axis are for grains of all orientations side by side.", "While one sign of carrier conducts, the coefficient depends on how the relaxation time changes with energy, and not on its length. The second set of values has scattering in proportion to the density of states, which in doped crystals missed measurements by more, nearly always falling short, and sometimes had the wrong sign.", "Doping only moves the Fermi level in the static crystal's bands, which is crude at 10²¹ per cm³. Phonon drag and polarons are left out, and whether the crystal can be so doped or so heated isn't calculated.", "The remaining notes are on the crystal's structure and ground state.", "The gap in r²SCAN is typically 20 to 30% too narrow, by our tests."], "caution": "Some of these results are doubtful; see the notes after them.", "values": {"net_doping_per_cm3": [1e+18, 1e+19, 1e+20, 1e+21], "seebeck_coefficient_microvolt_per_K": {"300 K": [438, 250, 115, 38], "600 K": [568, 373, 198, 77], "900 K": [643, 446, 258, 114]}, "seebeck_coefficient_with_scattering_by_density_of_states_microvolt_per_K": {"300 K": [355, 170, 51, 6], "600 K": [471, 277, 113, 19], "900 K": [543, 346, 165, 39]}, "seebeck_coefficient_by_axis_microvolt_per_K": {"a": {"300 K": [433, 245, 112, 40], "600 K": [564, 369, 196, 81], "900 K": [643, 446, 260, 118]}, "c": {"300 K": [457, 269, 126, 34], "600 K": [581, 384, 203, 68], "900 K": [644, 447, 256, 99]}}, "conductivity_over_relaxation_time_1e18_per_ohm_m_s": {"300 K": [0.041, 0.4, 3.4, 26], "600 K": [0.034, 0.34, 3.2, 25], "900 K": [0.03, 0.3, 2.9, 23]}, "conductivity_over_relaxation_time_by_axis_1e18_per_ohm_m_s": {"a": {"300 K": [0.049, 0.47, 3.8, 29], "600 K": [0.039, 0.39, 3.6, 28], "900 K": [0.034, 0.34, 3.2, 27]}, "c": {"300 K": [0.026, 0.26, 2.5, 19], "600 K": [0.025, 0.25, 2.4, 18], "900 K": [0.022, 0.22, 2.2, 17]}}, "fermi_level_below_the_valence_band_top_eV": {"300 K": [-0.06, 0.0, 0.1, 0.32], "600 K": [-0.2, -0.08, 0.06, 0.31], "900 K": [-0.36, -0.18, 0.01, 0.28]}, "conductivity_mass_in_electron_masses": {"300 K": [0.68, 0.71, 0.83, 1.1], "600 K": [0.82, 0.83, 0.89, 1.1], "900 K": [0.93, 0.94, 0.98, 1.2]}, "seebeck_mass_in_electron_masses": {"300 K": [0.65, 0.68, 0.92, 1.3], "600 K": [0.89, 0.91, 1.0, 1.3], "900 K": [1.1, 1.1, 1.1, 1.4]}, "highest_power_factor_over_relaxation_time_1e10_W_per_m_K2_s": {"300 K": 4.9, "600 K": 15, "900 K": 30}, "doping_at_that_power_factor_per_cm3": {"300 K": 2e+20, "600 K": 4e+20, "900 K": 1e+21}, "seebeck_coefficient_at_that_power_factor_microvolt_per_K": {"300 K": 87, "600 K": 114, "900 K": 114}, "with_a_coefficient_of_at_least_100_microvolt_per_K": {"highest_power_factor_over_relaxation_time_1e10_W_per_m_K2_s": {"300 K": 4.8}, "doping_at_that_power_factor_per_cm3": {"300 K": 1e+20}, "seebeck_coefficient_at_that_power_factor_microvolt_per_K": {"300 K": 101}}, "gap_of_these_bands_eV": 2.97}, "structure": {"cell": {"a": 4.11, "c": 20.158}, "sites": [["Ca", "6c", 0, 0, 0.2471], ["Se", "3a", 0, 0, 0], ["S", "3b", 0, 0, 0.5]], "relaxed_in": "r²SCAN", "starting_structure": "a calculated one from the Alexandria database"}, "ground_state": {"method": "r²SCAN", "program": "dft", "energy_above_hull_meV_per_atom": 7, "magnetic_order": "none"}, "notes_on_the_results": {"notes": ["The bands are r²SCAN's, corrected by a fit to HSE06's own levels at 58 k-points. Near the edges the fit misses a point that is left out of it by about 1 meV, on average.", "The bands have a gap of 2.97 eV, against a gap of 2.45 eV in r²SCAN with spin–orbit coupling.", "Within 0.3 eV of their top, the valence bands have maxima at Γ (one valley) and at Γ (one valley, 0.10 eV lower).", "The highest power factor is sought among the dopings of 10¹⁷ to 10²¹ per cm³ that give the coefficient the carriers' own sign, and leave the Fermi level within 0.5 eV of the gap. At 900 K it is still rising at one of those limits. At 300 K its coefficient is under 100 μV/K in size, so the carriers' own conduction of heat would leave a poor thermoelectric."]}, "run_times": {"this_property": ["r²SCAN+SOC single point with band energies, 4 runs (4 atoms, 108 k-points): from 9 s (bands at 10 k-points) to 35 s (bands at 83 k-points) on 4 vCPUs (Intel Xeon), summing to 87 s.", "r²SCAN+SOC single point with band energies (4 atoms, 108 k-points, bands at 104 k-points): 5 s on 16 vCPUs (AMD EPYC).", "Gaussian-process model of a hybrid's correction to the bands, 3 runs: 1 to 2 s each on 4 vCPUs (AMD EPYC), summing to 5 s.", "HSE06+SOC single point with band energies, 2 runs (4 atoms, 64 k-points, light settings): 42 s (bands at 28 k-points) and 50 s (bands at 20 k-points) on 16 vCPUs (Intel Xeon).", "BoltzTraP2, band interpolation and Boltzmann transport (4 atoms, 4 bands, 226 irreducible k-points): 6 s on 4 vCPUs (AMD EPYC).", "BoltzTraP2, band interpolation and search for valleys (4 atoms, 4 bands, 226 irreducible k-points): 5 s on 4 vCPUs (AMD EPYC).", "Together these used 33 vCPU-minutes."]}}